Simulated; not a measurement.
{"formula": "ZnInGaTe2Se2", "space_group": "P1", "property": "spin–orbit splittings at the band edges", "method": {"name": "r²SCAN with spin–orbit coupling", "program": "dft", "known_error": "In our tests on 11 semiconductors with no atom heavier than tellurium, r²SCAN's split-off energies were typically 5% under the measured ones (in Carrier and Wei, arXiv:cond-mat/0403409), while its gaps are usually too narrow, and its spin splittings have had only one test against measurement (Sakano et al., arXiv:1205.3005)."}, "notes": ["The bands, and so the gap, were made self-consistent with spin–orbit coupling, with no atom moved.", "The remaining notes are on the crystal's structure and ground state.", "The gap in r²SCAN+rVV10 is typically 20 to 30% too narrow, by our tests.", "With spin–orbit coupling a gap in r²SCAN+rVV10 is usually too narrow, so it needn't be nearer the real one than the gap without."], "values": {"r²SCAN_gap_without_the_coupling_eV": 1.55, "r²SCAN_gap_with_the_coupling_eV": 1.39, "valence_top_at": "Γ", "conduction_bottom_at": "Γ", "valence_split_off_energy_eV": 0.61, "valence_spin_splitting_meV": 0, "valence_spin_splitting_coefficient_α_eV_Å": 0.2, "conduction_spin_splitting_meV": 6, "conduction_spin_splitting_coefficient_α_eV_Å": 0.3}, "structure": {"cell": {"a": 5.882, "b": 5.954, "c": 7.055, "alpha": 113.91, "beta": 114.61, "gamma": 89.97}, "sites": [["Zn", "1a", 0, 0, 0], ["In", "1a", 0.5017, 0.4669, 0.0059], ["Ga", "1a", 0.7282, 0.2311, 0.5031], ["Te", "1a", 0.1091, 0.6143, 0.7198], ["Te", "1a", 0.9141, 0.8721, 0.2844], ["Se", "1a", 0.364, 0.3589, 0.2714], ["Se", "1a", 0.6174, 0.0844, 0.7354]], "relaxed_in": "r²SCAN+rVV10", "starting_structure": "a calculated one from the Open Quantum Materials Database"}, "ground_state": {"method": "r²SCAN+rVV10", "program": "dft", "energy_above_hull_meV_per_atom": 28, "magnetic_order": "none"}, "notes_on_the_results": {"notes": ["Without the coupling, the valence edge at Γ has three levels within 297 meV. With it, the second pair of levels there lies 167 meV lower than the first, and the third 735 meV lower. That fits one threefold level which the crystal field has split, with a split-off energy of 613 meV, though the levels' orbitals weren't examined.", "Without the coupling, the conduction edge isn't a threefold level that lies clear of the other bands, so it gets no split-off energy.", "Spins at the valence edge: the band's two branches lie within 1 meV of each other. Near Γ they part by 2αk, with a linear coefficient α of 0.20 eV Å roughly along [2 −2 1], 0.10 roughly along [1 0 −1], and next to nothing at right angles to both. The spins keep mostly to one axis, roughly along [1 2 2]. Their component along it makes up 95% of their squared length, with each direction of k weighted by its splitting squared. But the spin–orbit field that splits the branches keeps less to one axis than the spins do, since they follow it more fully along some axes than along others. The field's share, which is the largest α² over the sum of α² along α's three principal axes, is 81%, and counts as the overall share. Rashba's pattern makes up 54% of the spins' squared length, with the same weights.", "Spins at the conduction edge: the band's two branches lie 6.0 meV apart. The edge lies 0.011 Å⁻¹ from Γ, where time reversal makes them meet, and under 1 meV lower than the band there. Near Γ they part by 2αk, with a linear coefficient α of 0.30 eV Å roughly across [2 2 1] and next to nothing along it. The spins mix Rashba's pattern with Dresselhaus's. Their component along any one axis makes up at most 56% of their squared length, with each direction of k weighted by its splitting squared. Rashba's pattern makes up 78% of the spins' squared length, with the same weights."]}, "run_times": {"this_property": ["r²SCAN single point (7 atoms, 4×4×4 k-mesh): 13 s on 4 vCPUs (AMD EPYC).", "r²SCAN single point (7 atoms, 240 k-points): 14 s on 16 vCPUs (AMD EPYC).", "r²SCAN single point with band energies (7 atoms, 4×4×4 k-mesh, bands at 196 k-points): 16 s on 16 vCPUs (AMD EPYC).", "r²SCAN single point with band energies (7 atoms, 4×4×4 k-mesh, bands at 7 k-points): 11 s on 4 vCPUs (AMD EPYC).", "r²SCAN+SOC single point with band energies (7 atoms, 4×4×4 k-mesh, with a search for the band edges over many further k-points): 44 s on 16 vCPUs (AMD EPYC).", "Together these used 21 vCPU-minutes."]}}